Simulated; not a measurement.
{"material": "amorphous Si₉₁Mg₉ oxynitride with 60% N", "nominal_atomic_percent": {"Mg": 3.64, "N": 35.7, "O": 23.8, "Si": 36.85}, "how_its_cells_were_made": "The learned potential PET-MAD-S 1.6 cooled 6 melts of about 101 atoms (starting temperature 3800 to 4200 K) at 84 to 93 K/ps, with its pressure corrected to DFT's, to 45% of their starting temperature, and then to 300 K in a few ps. VASP, in r²SCAN+rVV10 without spin, then relaxed each glass's atoms and volume at 0 K. Springs kept the hot anions from pairing. So fast a quench leaves more disorder than a real glass has, and the composition may really crystallise or unmix.", "cell": "Number 5 of 6. One cell's values scatter about the glass's.", "atoms_in_the_cell": {"Mg": 3, "N": 36, "O": 25, "Si": 38}, "structure": {"method": "A learned potential's quench, last relaxed in r²SCAN+rVV10 by our DFT code.", "cubic_cell_side_angstrom": 10.711, "positions_angstrom": {"Mg": [[6.98, 6.9, 5.54], [2.82, 9.66, 7.61], [6.11, 10.5, 8.6]], "N": [[2.95, 7.12, 9.44], [0.54, 8.94, 5.46], [5.04, 6.91, 5.12], [9.29, 4.73, 5.69], [0.11, 10.67, 9.45], [5.22, 6.48, 8.38], [5.02, 1.51, 8.77], [9.38, 6.69, 0.9], [4.09, 9.72, 9.19], [2.73, 3.72, 0.28], [7.71, 6.28, 7.33], [10.54, 8.12, 2.64], [7.14, 6.08, 9.96], [5.06, 9.13, 2.55], [5.09, 7.76, 0.29], [9.37, 4.95, 8.89], [3.4, 1.1, 0.38], [1.58, 6.03, 1.72], [3.13, 4.99, 7.22], [0.12, 6.29, 6.85], [8.81, 9.76, 7.92], [6.78, 0.36, 1.07], [4.17, 4.32, 4.53], [9.29, 7.67, 9.05], [0.9, 8.49, 8.22], [4.29, 9.73, 5.13], [2.83, 7.68, 6.71], [9.11, 0.18, 5.41], [0.81, 0.35, 1.48], [0.69, 1.08, 6.76], [0.78, 1.01, 4.33], [2.67, 8.21, 3.87], [6.53, 0.03, 6.63], [7.35, 8.37, 2.1], [6.88, 10.67, 3.9], [1.24, 3.9, 5.45]], "O": [[8.05, 2.56, 4.42], [9.27, 0.64, 2.89], [6.27, 3.9, 8.33], [7.41, 2.15, 9.8], [2.42, 0.86, 8.52], [5.3, 3.17, 0.19], [9.04, 4.66, 3.06], [10.14, 4.07, 0.48], [2.76, 9.22, 0.76], [6.73, 8.54, 8.84], [0.45, 2.74, 8.98], [9.35, 1.36, 0.37], [2.99, 2.37, 5.39], [2.99, 0.12, 2.86], [10.65, 2.78, 2.55], [0.82, 6.4, 4.43], [7.89, 8.44, 6.18], [7.97, 2.93, 1.59], [5.4, 6.21, 2.57], [6.84, 5.07, 4.5], [4.04, 2.59, 2.52], [9.35, 9.47, 0.64], [1.05, 5.44, 9.74], [0.72, 7.93, 0.01], [5.21, 1.63, 4.76]], "Si": [[4.18, 2.65, 4.11], [8.26, 4.18, 4.42], [10.28, 0.07, 0.34], [0.22, 5.26, 5.43], [3.7, 8.52, 10.32], [3.88, 2.7, 0.87], [1.28, 7.24, 9.41], [8.06, 8.09, 7.88], [2.96, 4.21, 5.81], [7.74, 1.6, 0.6], [10.11, 9.21, 8.81], [0.1, 1.2, 2.78], [3.79, 0.69, 9.48], [9.28, 5.55, 7.26], [5.92, 2.7, 9.44], [9.42, 3.6, 1.86], [0.82, 1.21, 8.49], [8.99, 8.23, 1.67], [1.3, 2.16, 5.48], [2.49, 0.03, 1.31], [8.83, 6.32, 10.02], [5.99, 7.31, 9.68], [1.02, 7.77, 6.68], [8.06, 10.13, 6.46], [10.6, 4.11, 9.65], [3.71, 9.53, 3.47], [3.77, 7.99, 5.27], [5.72, 7.69, 1.92], [6.59, 5.45, 8.41], [2.09, 5.14, 0.48], [6.57, 10.03, 2.33], [0.94, 7.99, 3.95], [0.33, 7.04, 1.37], [5.24, 5.61, 4.1], [8.26, 0.94, 4.14], [5.69, 0.11, 5.19], [3.6, 6.42, 7.89], [0.07, 10.66, 5.53]]}}, "density": {"method": "The volume that VASP's r²SCAN+rVV10 gave after the learned potential's quench.", "known_error": "It was 4% from the measured density (root mean square) in 45 oxide glasses and dense films.", "g_per_cm3": 2.76}, "thermal_conductivity": {"method": "Calculated by the harmonic theory of Allen and Feldman, in r²SCAN+rVV10 without spin, by our plane-wave PAW DFT code. That relaxed the cell's atoms again at its volume, to 0.003 eV/Å, and found its force constants by perturbation theory, at 500 eV and Γ. They were interpolated to 4×4×4 wavevectors, with the long-ranged forces of the Born charges. A mode's diffusivity sums its couplings to the others by the heat flux, and we gave that sum's delta function a Gaussian's standard deviation of 1.7 meV, which is four spacings of the lower half of the modes. The modes have Bose–Einstein statistics, and the structure is frozen at every temperature. Anharmonicity, the long free paths of sound waves, any electrons' heat and a film's interfaces are left out.", "known_error": "It usually reads low, and it failed its check on films. For about 55 bulk oxide glasses at room temperature, it gave a median 0.8 of the measured value, and 0.65 to 1.1 for eight in ten. About a quarter of those were measured as diffusivities, which we multiplied by our own heat capacities. For 19 oxide and nitride films the median was 0.8 too, but that range was 0.5 to 1.6, and it predicted the changes between one laboratory's films no better than assuming none. In–Zn and In–Ga–Zn oxides read 0.45 to 0.75, and no oxide of Hf or Zr could be checked. Other temperatures are nearly unchecked, and the cold values can be much lower still, as Si₃N₄'s was at 100 K.", "at_300_k_w_per_m_k": 1.19, "along_x_y_and_z_at_300_k_w_per_m_k": [1.24, 1.2, 1.13], "by_temperature_w_per_m_k": {"100 K": 0.458, "150 K": 0.724, "200 K": 0.925, "250 K": 1.08, "300 K": 1.19, "400 K": 1.34, "500 K": 1.44, "600 K": 1.5}}, "dielectric_response": {"method": "Perturbation theory in r²SCAN+rVV10 by our DFT code, on a shifted 2×2×2 mesh, with the ions' part from the harmonic modes at Γ. One soft mode can dominate that part in a cell.", "known_error": "These weren't themselves checked against measurements. In 356 oxide cells both constants were a median 2% above those of a method in VASP, whose static constant erred by about 25% against measured oxides. That one was 1.6 to 1.8 times too high for five of nine films with much La or Zr, and only 0.4 to 0.6 of the four highest measured constants, those of Nb₂O₅, SrTa₂O₆, LaLuO₃ and a bismuth borate.", "electronic_dielectric_constant": 3.3, "static_dielectric_constant": 7.39, "mean_born_charges_e": {"Mg": 2.08, "N": -2.25, "O": -1.93, "Si": 3.24}}, "run_times": ["r²SCAN+rVV10 relaxation, perturbation theory with a field and Allen–Feldman sums in our DFT code (102 atoms): 432 s on 16 vCPUs (AMD EPYC)."]}